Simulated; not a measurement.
{"formula": "SrIn2P2", "space_group": "P6_3/mmc", "property": "electronic permittivity and Born charges", "method": {"name": "HSE06 perturbation theory, with the ions held, on the structure from r²SCAN+rVV10", "program": "dft", "known_error": "In our tests of HSE06 on 19 crystals without moments, the electronic permittivity was typically 2% from the measured one, and at worst 35% too low."}, "notes": ["The indices and the reflectance, at normal incidence, hold well below the gap and above the vibrations, and the polarisability is by Clausius and Mossotti's relation. A single permittivity is a mean over directions, and the single index and the reflectance follow from the mean electronic permittivity. The principal indices are listed lowest first, and the birefringence is their spread.", "Tensors have x along a and y in the plane of a and b, and a Born tensor is that of the atom at its site's listed position, with a row for each direction of the field.", "The structure's stability wasn't tested in HSE06."], "caution": "Some of these results are doubtful; see the notes after them.", "values": {"electronic_permittivity": 9.6, "refractive_index": 3.1, "principal_refractive_indices": [3.07, 3.07, 3.157], "birefringence": 0.087, "reflectance_below_the_gap": 0.262, "electronic_polarisability_Å3_per_formula_unit": 23.1, "electronic_permittivity_tensor": [[9.42, 0, 0], [0, 9.42, 0], [0, 0, 9.97]], "born_charges_e": [{"site": "Sr", "mean": 2.65, "tensor": [[2.16, 0, 0], [0, 2.16, 0], [0, 0, 3.64]]}, {"site": "In", "mean": 2.03, "tensor": [[2.32, 0, 0], [0, 2.32, 0], [0, 0, 1.45]]}, {"site": "P", "mean": -3.36, "tensor": [[-3.4, 0, 0], [0, -3.4, 0], [0, 0, -3.28]]}]}, "structure": {"cell": {"a": 4.106, "c": 17.854}, "sites": [["Sr", "2a", 0, 0, 0], ["In", "4f", "1/3", "2/3", 0.1722], ["P", "4f", "1/3", "2/3", 0.6087]], "relaxed_in": "r²SCAN+rVV10", "starting_structure": "a measured one from the Crystallography Open Database"}, "ground_state": {"method": "r²SCAN+rVV10", "program": "dft", "energy_above_hull_meV_per_atom": 0, "magnetic_order": "none"}, "notes_on_the_results": {"notes": ["Where the gap without exact exchange is narrow or closed, as it is here, HSE06's electronic permittivity can be far off.", "The remaining notes are on the crystal's structure and ground state.", "Learned potentials relaxed some other structures of this formula and put them higher, and DFT didn't calculate them, so one may still be lower.", "At its size, the gap in r²SCAN+rVV10 is typically 20 to 40% too narrow, by our tests, and can be under half the real one."]}, "run_times": {"this_property": ["HSE06 single point (10 atoms, 54 k-points): 71 s on 16 vCPUs (Intel Xeon).", "HSE06 DFPT permittivity and Born charges with their ground state (10 atoms, 54 k-points, 1,344-point k-mesh for the field's response in a reduced basis, 9-point k-mesh for the exact exchange in that response): 88 min on 32 vCPUs (Intel Xeon).", "Together these used 47 vCPU-hours."]}}